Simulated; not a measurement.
{"formula": "Cu2InAlTe4", "space_group": "I-4", "property": "point defect", "of": {"defect": "interstitial H"}, "method": {"name": "HSE06 supercell at one k-point, with the atoms held where r²SCAN+rVV10 left them after a search in PBEsol, and corrected for its size", "program": "VASP 6.6.1, with our DFT code for the band gap and the permittivities, and pydefect 0.10.1 for the correction", "known_error": "Hydrogen's levels were 0.09 eV from measured ones on average in eight semiconductors."}, "notes": ["Charges from +1 to −1 were calculated, in a supercell of 48 atoms whose images lie 11.4 Å apart. There, at one mean-value k-point, away from Γ, VASP relaxed eleven defect structures with PBEsol, and then, with r²SCAN+rVV10, the best at each charge that the defect held. A relaxation stops, often at its first step in the second functional, once it is predicted to gain under 4 meV more in the first or 8 meV in the second, and that gain is counted. One that runs out of steps may have up to 50 meV left. The size correction (after Kumagai and Oba) uses a static permittivity of 11.6 to 11.9 by axis.", "Only its likeliest places were calculated, so a lower one may have been missed. Only the nearest neighbours are listed, so longer bonds may be left out.", "The remaining notes are on the crystal's structure and ground state.", "r²SCAN+rVV10 puts Cu's and Ag's filled d levels too high, so such a compound's gap is typically 0.6 to 1.1 eV too narrow, and can close.", "With spin–orbit coupling a gap in r²SCAN+rVV10 is usually too narrow, so it needn't be nearer the real one than the gap without."], "structure": {"cell": {"a": 6.106, "c": 12.182}, "sites": [["Cu", "2a", 0, 0, 0], ["Cu", "2c", 0, 0.5, 0.25], ["In", "2b", 0, 0, 0.5], ["Al", "2d", 0, 0.5, 0.75], ["Te", "8g", 0.2286, 0.2372, 0.1303]], "relaxed_in": "r²SCAN+rVV10", "starting_structure": "a calculated one, made by putting other elements into a structure from the Materials Project or the Crystallography Open Database and relaxing it with the learned potential PET-OMat"}, "values": {"host_band_gap_eV": 1.55, "stable_charges": [1, -1], "transition_levels": [{"charges": "+1/-1", "above_valence_band_eV": 0.53, "below_conduction_band_eV": 1.02}]}, "ground_state": {"method": "r²SCAN+rVV10", "program": "our DFT code", "energy_above_hull_meV_per_atom": 2, "magnetic_order": "none"}, "notes_on_the_results": {"notes": ["VASP then ran HSE06 on three of the defect's structures and on the perfect cell, with the atoms held. Those are the states that were stable in r²SCAN or might become so, and the hybrid hasn't tested any other charge. The valence-band top is the perfect cell's highest level, moved by r²SCAN's step from its k-point to the true top, and the gap of 1.5 eV is HSE06's by our DFT code. These values leave out spin–orbit coupling, which narrows the ground state's gap by 0.18 eV.", "As the Fermi level rises through the gap, the defect's charge goes from +1 to −1. (+1/−1) lies 0.53 eV above the valence-band top and 1.02 eV below the conduction-band bottom. It takes more than one electron at once (negative U), and there the charge 0 lies 0.33 eV higher.", "Counting from the valence-band top, the study from r²SCAN+rVV10's energies, in the same gap, has (+1/−1) at 0.51 eV.", "At a charge of +1, it has 1 Cu at 1.58 Å and 1 Te at 1.92 Å. At a charge of −1, it has 1 Al at 1.67 Å and 1 In at 2.13 Å."]}, "run_times": {"this_property": ["Our DFT code, r²SCAN single point, 2 runs (8 atoms): 8 s (4×4×4 k-mesh) and 15 s (200 k-points) on 4 vCPUs (AMD EPYC).", "Our DFT code, r²SCAN single point with band energies, 3 runs (8 atoms): from 12 s (4×4×4 k-mesh, bands at 23 k-points) to 22 s (4×4×4 k-mesh, bands at 62 k-points) on 4 vCPUs (AMD EPYC), summing to 46 s.", "Our DFT code, HSE06 single point with band energies (8 atoms, 75 k-points, bands at 2 k-points): 67 s on 16 vCPUs (AMD EPYC).", "Our DFT code, r²SCAN DFPT Γ-point phonons, permittivity and Born charges with their ground state (8 atoms, 5×5×5 k-mesh, 7×7×7 k-mesh for the density and further k-points of its own for the field's response): 89 s on 16 vCPUs (AMD EPYC).", "pydefect, finite-size charge corrections, 13 runs: 2 to 3 s each on 4 vCPUs, summing to 28 s.", "Its runs, timed or not, include those on the perfect crystal, and the semilocal search for the defect's structures."]}}